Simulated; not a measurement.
{"formula": "CuAlS2", "space_group": "I-42d", "property": "the gap in a hybrid made for molecules, with unscreened exchange at long range", "method": {"name": "a long-range corrected hybrid, starting from the crystal as relaxed in r²SCAN", "program": "dft", "settings": {"hybrid": "LC-wPBE"}, "run_in": "LC-ωPBE", "as_run": ["The DFT code calculated the crystal as relaxed in r²SCAN, with no atom moved, in LC-ωPBE, which has no exact exchange at short range and 100% at long range, on PBE."], "in_general": "CAM-B3LYP (Yanai et al., 2004) and LC-ωPBE (Vydrov and Scuseria, 2006) lack a crystal's screening. Spin–orbit coupling and zero-point motion are left out. Allowing for those, in our tests CAM-B3LYP's gaps were 1 to 3 eV too wide in semiconductors and main-group oxides, and LC-ωPBE's 4 to 5, reaching 5 and 7 with partly filled d shells. CAM-B3LYP was within about 1 eV in alkali halides and alkaline-earth fluorides. The DFT code gives the levels and the moments. Our own scripts find the band edges, taking levels between the k-mesh's points from a like hybrid of shorter range."}, "notes": ["The DFT code calculated the crystal as relaxed in r²SCAN, with no atom moved, in LC-ωPBE, which has no exact exchange at short range and 100% at long range, on PBE."], "values": {"band_gap_by_LC-ωPBE_in_eV": 7.92}, "structure": {"cell": {"a": 5.294, "c": 10.478}, "sites": [["Cu", "4a", 0, 0, 0], ["Al", "4b", 0, 0, 0.5], ["S", "8d", 0.2568, 0.25, 0.125]], "relaxed_in": "r²SCAN", "starting_structure": "a measured one from the Crystallography Open Database"}, "notes_on_the_results": {"notes": ["Band gap (LC-ωPBE): 7.92 eV, direct, at Γ. r²SCAN's own gap is 2.28 eV, and direct."]}, "run_times": {"this_calculation": ["LC-ωPBE single point (8 atoms, 75 k-points): 20 s on 16 vCPUs (Intel Xeon).", "The DFT code, double-range-separated hybrid single point with band energies (8 atoms, 75 k-points, bands at 5 k-points): 31 s on 16 vCPUs (AMD EPYC).", "Together these used 14 vCPU-minutes."]}}